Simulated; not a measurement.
{"formula": "Hf3Pd4Bi4", "space_group": "I-42m", "property": "refractive index and optical absorption", "method": {"name": "r²SCAN by independent particles, moved to HSE06's gap, without excitons, local fields, phonons or spin–orbit coupling", "program": "dft", "known_error": "In our tests on 54 crystals with direct gaps over 1.2 eV, it missed the refractive index measured below the gap by 3% on average, while Abbe numbers were about a quarter too high, and absorption near the edge was often only half the measured."}, "notes": ["If p, d or f levels of Bi form a band edge, spin–orbit coupling mixes them, which can brighten a weak or forbidden transition, though not one that parity forbids.", "The onsets share the error of HSE06's gap. In our tests on nine compounds of Pd, Pt or Ir without moments, none an oxide, fluoride or chloride, HSE06 missed the measured gap by 0.3 eV on average, either way.", "Coordinates of k are in the reciprocal axes of the conventional cell.", "The remaining notes are on the crystal's structure and ground state.", "Without spin–orbit coupling, the gap in r²SCAN of a compound of Pb, Bi or Po can be far wider than the real one, as it is in PbTe and Bi₂Te₃."], "structure": {"cell": {"a": 6.47, "c": 12.633}, "sites": [["Hf", "2a", 0, 0, 0], ["Hf", "4d", 0, 0.5, 0.25], ["Pd", "8i", 0.2327, 0.2327, 0.1304], ["Bi", "4c", 0, 0.5, 0], ["Bi", "4e", 0, 0, 0.2689]], "relaxed_in": "r²SCAN", "starting_structure": "a calculated one from the Open Quantum Materials Database"}, "values": {"refractive_index_at_long_wavelengths": 4.54, "electronic_permittivity": 20.7, "refractive_index_at_589_nm": 5.08, "refractive_index_at_589_nm_by_polarisation": {"across c": 5.14, "along c": 4.99}, "birefringence_at_long_wavelengths": 0.092, "birefringence_at_589_nm": 0.149, "abbe_number": null, "onset_of_direct_absorption_at_1_per_μm_eV": 0.99, "onset_above_band_gap_eV": 0.63, "onset_of_direct_absorption_at_10_per_μm_eV": 1.09, "direct_absorption_at_589_nm_per_μm": 58, "efficiency_of_an_ideal_solar_cell_0.5_μm_thick_by_direct_absorption_percent": 5.1}, "ground_state": {"method": "r²SCAN", "program": "dft", "energy_above_hull_meV_per_atom": 0, "magnetic_order": "none"}, "notes_on_the_results": {"notes": ["Every transition is moved up by 0.13 eV, which makes the least direct gap 0.96 eV, as in HSE06. The band gap in HSE06 is 0.35 eV, and without phonons nothing is absorbed between the two.", "The transition across r²SCAN's least direct gap, at a point near k = (0.13, 0.13, 0), is weak: its Kane energy 2|p|²/m is 0.53 eV, as a mean over polarisations (0.80 across c and 0.00 along c). The first transition at that point whose mean Kane energy is 1 eV or more lies 0.22 eV higher.", "The polarisations' onsets lie close together: their spread, from where one reaches 1 per μm to where all do, is 0.05 eV.", "Up to 8 eV, the mean ε₂, smoothed by 0.1 eV, has a peak of 26 at 2.1 eV.", "Light of 589 nm lies above the direct gap, so the index there is the real part of a complex one, which we haven't tested and which can change fast with the wavelength. The mean index doesn't rise from 656 nm to 486, where it is 5.39 and 3.97, so it has no Abbe number.", "Sunlight (AM1.5G) offers 67.6 mA/cm² above the band gap of 0.35 eV, of which a film 500 nm thick on a mirror, with no reflection at its front, absorbs 49.2 by direct transitions. With only the radiative loss of a perfect absorber with that gap, a film's efficiency would be 5.1%. With so indirect a gap a real film also absorbs with a phonon's help, as silicon does, and could be far more efficient."]}, "run_times": {"this_property": ["HSE06 single point with band energies, 3 runs (11 atoms, 75 k-points): from 50 s (bands at 8 k-points) to 88 s (bands at 10 k-points) on 16 vCPUs (AMD EPYC), summing to 3.4 min.", "r²SCAN single point with independent-particle optics (11 atoms, 147 k-points, 189 bands, k·p interpolation between the k-points): 2.1 min on 4 vCPUs (AMD EPYC).", "r²SCAN single point with independent-particle optics (11 atoms, 147 k-points, 1 k-point for the optics, 52 empty bands): 54 s on 4 vCPUs (AMD EPYC).", "Together these used 67 vCPU-minutes."]}}